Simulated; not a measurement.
{"formula": "Ba4Sn3O10", "space_group": "I4/mmm", "property": "Seebeck coefficient against doping and temperature", "of": {"carriers": "holes"}, "method": {"name": "Boltzmann equation at a constant relaxation time, on r²SCAN's bands with spin–orbit coupling", "program": "The DFT code and BoltzTraP2 26.3.1", "known_error": "In our only tests with gaps over 1 eV in r²SCAN, on three oxides and TiCoSb, whose gaps reach 2.2 eV, it fell short of all 14 measured coefficients, typically by a third. Our checks add no k-points between the lines that a note describes, so a value can occasionally be off by several times what they show, above all where many bands cross near an edge, as in a supercell."}, "notes": ["Each mass is that of one parabolic band with as many holes and the same conductivity or Seebeck coefficient.", "The values without an axis are for grains of all orientations side by side.", "While one sign of carrier conducts, the coefficient depends on how the relaxation time changes with energy, and not on its length. The second set of values has scattering in proportion to the density of states, which in doped crystals missed measurements by more, nearly always falling short, and sometimes had the wrong sign.", "The highest power factor is sought among the dopings of 10¹⁷ to 10²¹ per cm³ that give the coefficient the carriers' own sign, and leave the Fermi level within 0.5 eV of the gap.", "Doping only moves the Fermi level in the static crystal's bands, which is crude at 10²¹ per cm³. Phonon drag and polarons are left out, and whether the crystal can be so doped or so heated isn't calculated.", "The remaining notes are on the crystal's structure and ground state.", "The gap of an oxide of Zn, Cd, In or tetravalent Sn in r²SCAN is often half the real one."], "values": {"net_doping_per_cm3": [1e+18, 1e+19, 1e+20, 1e+21], "seebeck_coefficient_microvolt_per_K": {"300 K": [770, 571, 373, 174], "600 K": [822, 624, 426, 227], "900 K": [860, 662, 464, 266]}, "seebeck_coefficient_with_scattering_by_density_of_states_microvolt_per_K": {"300 K": [757, 559, 363, 181], "600 K": [809, 611, 412, 212], "900 K": [834, 636, 437, 237]}, "seebeck_coefficient_by_axis_microvolt_per_K": {"a": {"300 K": [785, 586, 388, 186], "600 K": [831, 632, 434, 234], "900 K": [867, 669, 470, 272]}, "c": {"300 K": [null, null, null, null], "600 K": [null, null, null, null], "900 K": [null, null, null, null]}}, "conductivity_over_relaxation_time_1e18_per_ohm_m_s": {"300 K": [null, null, null, null], "600 K": [null, null, null, null], "900 K": [null, null, null, null]}, "conductivity_over_relaxation_time_by_axis_1e18_per_ohm_m_s": {"a": {"300 K": [0.0067, 0.067, 0.67, 6.7], "600 K": [0.0063, 0.063, 0.63, 6.2], "900 K": [0.0057, 0.057, 0.57, 5.6]}, "c": {"300 K": [null, null, null, null], "600 K": [null, null, null, null], "900 K": [null, null, null, null]}}, "fermi_level_below_the_valence_band_top_eV": {"300 K": [-0.17, -0.12, -0.05, 0.01], "600 K": [-0.39, -0.28, -0.16, -0.03], "900 K": [-0.63, -0.45, -0.27, -0.08]}, "conductivity_mass_in_electron_masses": {"300 K": [null, null, null, null], "600 K": [null, null, null, null], "900 K": [null, null, null, null]}, "seebeck_mass_in_electron_masses": {"300 K": [8.5, 8.5, 8.4, 7.7], "600 K": [6.4, 6.4, 6.3, 6.0], "900 K": [5.7, 5.7, 5.7, 5.6]}, "highest_power_factor_over_relaxation_time_1e10_W_per_m_K2_s": {"300 K": null, "600 K": null, "900 K": null}, "doping_at_that_power_factor_per_cm3": {"300 K": null, "600 K": null, "900 K": null}, "seebeck_coefficient_at_that_power_factor_microvolt_per_K": {"300 K": null, "600 K": null, "900 K": null}, "gap_of_these_bands_eV": 2.21}, "structure": {"cell": {"a": 4.143, "c": 29.83}, "sites": [["Ba", "4e", 0, 0, 0.2969], ["Ba", "4e", 0, 0, 0.4313], ["Sn", "2a", 0, 0, 0], ["Sn", "4e", 0, 0, 0.1387], ["O", "4c", 0, 0.5, 0], ["O", "4e", 0, 0, 0.0692], ["O", "4e", 0, 0, 0.2078], ["O", "8g", 0, 0.5, 0.1379]], "relaxed_in": "r²SCAN", "starting_structure": "a calculated one from the Alexandria database"}, "ground_state": {"method": "r²SCAN", "program": "dft", "energy_above_hull_meV_per_atom": 0, "magnetic_order": "none"}, "notes_on_the_results": {"notes": ["The bands have a gap of 2.21 eV, against a gap of 2.20 eV without spin–orbit coupling.", "The sums count the calculated bands' states within 1.2 eV of the band edges, with BoltzTraP2's limit on the Fermi function's argument (fd._FD_XMAX) set to 60. For the second set, our script finds the mean squared velocity at each energy in bins of 0.005 meV, on up to eight randomly shifted k-meshes.", "BoltzTraP2 interpolated the bands from 132 k-points that symmetry leaves distinct, and misses further points near the edges by about 3 meV. The crystal's lattice planes lie up to 14.9 Å apart, so each k-point near a band edge was put on a line of 12 across the zone, at right angles to those planes. As a check, the sums were repeated with lines of half as many, and with a Fourier series that is smoother from one line to the next, each time with other random shifts. That changes the given tables of Seebeck coefficients and conductivities by 3% or less, with a coefficient's size taken as at least 86 μV/K and at most 500. Any that it changes by over 5%, or doesn't give, is null, as is an axis's coefficient wherever its conductivity is. So is any mass or power factor that rests on one, or itself changes by over 10%, or whose best doping isn't settled."]}, "run_times": {"this_property": ["r²SCAN+SOC single point with band energies, 4 runs (17 atoms, 49 k-points): from 12 s (bands at 7 k-points) to 81 s (bands at 94 k-points) on 16 vCPUs, summing to 2.3 min.", "BoltzTraP2, band interpolation and Boltzmann transport, 3 runs (17 atoms, 17 bands): from 16 s (132 irreducible k-points) to 24 s (80 irreducible k-points) on 4 vCPUs (AMD EPYC), summing to 57 s.", "Together these used 40 vCPU-minutes."]}}